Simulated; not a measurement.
{"property": "migration barrier of a dopant or an impurity", "host": "CdTe", "host_structure": "zinc-blende", "guest": "Cu", "defect": "interstitial Cu", "charge": 1, "unpaired_electrons": 0, "choice_of_charge": "A rough first look in r²SCAN tried the charges +2, +1 and 0, and set aside +2 and 0, for which it had no lowest form that held its carriers. This one was taken as the only one left. It needn't be the stable one at a given Fermi level.", "definition": "The highest point of the lowest path that was found on which the guest can travel without end in at least one direction, counted from the defect's lowest form (a form is a relaxed local minimum), at a fixed charge and spin. As for diffusion in equilibrium, the path needn't pass through that form, though a guest that starts there has to get out of it first. The guest may take a host atom's site while that atom stays beside it (within 3.3 Å for the lowest form, unless the path has a lower one, and about 4.7 Å on the way, or 0.3 Å more in the larger cell). It leaves out the energy to form the defect, and any trapping at others.", "method": "Plane-wave PAW DFT in our DFT code, on the host's r²SCAN lattice, with the supercell fixed and all atoms free. Forms were relaxed from many starts and joined by climbing-image elastic bands, in r²SCAN at 420 eV, in 64 sites with 2×2×2 k-points. The search then went on from its low forms and hops in 128 sites with one mean-value k-point. In all it took 61 relaxations and 26 bands in r²SCAN. r²SCAN's barrier is from single points on the deciding structures, at 520 eV with 2×2×2 k-points. HSE06's adds to each of those the change from r²SCAN to HSE06 in the 64-site cell, where both relaxed the forms and the bands. HSE06 had no search of its own. The barrier has no spin polarisation. Single points at 420 eV, with the searches' k-points, then tested the lowest form and the highest saddle against r²SCAN's triplet and, if that lay under 2.5 eV above, against a start with opposite spins. Warnings about magnetism can come from those. A charged cell has a uniform background, and no correction, which would nearly cancel in a barrier. There is no zero-point, thermal, spin–orbit or added dispersion term.", "known_errors": "Against measured barriers of interstitials, r²SCAN missed 13 in covalent semiconductors, mostly silicon, by 0.11 eV on average (at worst 0.75 too low); 5 of H, Li and He in TiO₂, SnO₂ and In₂O₃ by 0.42 eV on average (at worst 1.15 too low); and 10 loosely measured ones, most in nitrides, by 0.43 eV on average (at worst 1.15 too low). HSE06 did about as well. None was of a halogen or in HfO₂, ZrO₂ or Al₂O₃, and a measured barrier can include trapping or be along a harder direction. The search can miss a lower form or path. A second one, with other random starts and twice the effort, moved 3 of 97 barriers by over 0.1 eV. VASP, on the same structures, came within 0.02 eV of 18 r²SCAN barriers of closed-shell defects in hosts with a gap, on average, and 0.11 at worst.", "migration_barrier_eV": {"r2SCAN": 0.43, "HSE06": 0.43}, "r2SCAN_barrier_is_for_travel": "in all three dimensions", "directions": {"about": "These are r²SCAN's as relaxed, and those by extent count from form A. Directions and planes are in the conventional cell, and stand for their equivalents, which together may span more dimensions than one path does. All but the lowest had a lighter search, and so are upper bounds.", "r2SCAN_barriers_by_extent_of_travel_eV": {"in all three dimensions": 0.44}}, "path": {"about": "Structures and energies here are r²SCAN's as relaxed, before the final single points, and energies count from form A. A letter stands for all of a form's copies by symmetry, and a hop may be taken either way. Up to five of the lowest forms are listed, with those on the path. Other atoms than those named may lie well off their sites.", "forms": {"A": {"r2SCAN_energy_eV": 0.0, "is": "Cu between the sites. Nearest to the guest are 3 Te at 2.64 to 2.65 Å and 3 Cd at 2.91 Å."}, "B": {"r2SCAN_energy_eV": 0.13, "is": "Cu between the sites. Nearest to the guest are 4 Te at 2.74 to 2.83 Å and 5 Cd at 3.26 to 3.38 Å."}, "C": {"r2SCAN_energy_eV": 0.43, "is": "Cu between the sites. Nearest to the guest are 1 Cd at 2.51 Å and 3 Te at 2.68 to 2.69 Å."}, "D": {"r2SCAN_energy_eV": 0.59, "is": "Cu on a site of Cd, with a displaced Cd atom 2.6 Å from it. Nearest to the guest are 4 Te at 2.59 to 2.69 Å and 1 Cd at 2.63 Å."}}, "hops": [{"hop": 1, "between": ["A", "A"], "largest_moves": "Cu by 4.0 Å", "r2SCAN_energies_along_it_eV": [0.02, 0.12, 0.11, 0.44, 0.44, 0.17, 0.0], "is_the_highest": true}], "a_sequence_of_hops_that_repeats": [1], "at_the_highest_saddle": "Nearest to the guest are 1 Cd at 2.53 Å, 2 Te at 2.62 to 2.64 Å and 1 Te at 2.91 Å."}, "r2SCAN_as_relaxed_by_sites_in_the_supercell_eV": {"64": 0.42, "128": 0.44, "64, for the larger cell's form and saddle": 0.42}, "structures": {"about": "The cells are the host's r²SCAN ones. The atoms are those within 4.5 Å of the guest, in Å from it, as r²SCAN relaxed them. The saddle needn't lie beside the lowest form.", "space_group": "F-43m (216)", "conventional_cell_ang": [[6.557, 0.0, 0.0], [0.0, 6.557, 0.0], [0.0, 0.0, 6.557]], "supercell_ang": [[0.0, 13.115, 13.115], [13.115, 0.0, 13.115], [13.115, 13.115, 0.0]], "lowest_form": ["Cu 0.00 0.00 0.00", "Te 2.25 -0.98 -0.98", "Te -0.98 2.26 -0.97", "Te -0.98 -0.97 2.26", "Cd 0.64 0.64 -2.77", "Cd 0.64 -2.77 0.64", "Cd -2.77 0.64 0.64", "Te 2.29 2.30 2.30", "Cd 3.94 0.67 0.67", "Cd 0.67 3.95 0.67", "Cd 0.67 0.67 3.95"], "highest_saddle": ["Cu 0.00 0.00 0.00", "Cd 1.35 1.30 -1.70", "Te -0.59 2.54 0.28", "Te 2.55 -0.62 0.29", "Te -0.59 -0.60 -2.78", "Cd -2.30 0.93 1.98", "Cd 0.94 -2.34 1.99", "Cd -2.31 -2.33 -1.23", "Te -0.66 -0.68 3.64", "Te -3.97 -0.68 0.36", "Te -0.66 -3.99 0.36"]}, "warnings_in_any_run_including_those_set_aside": {"cutoff_below_recommended": "The cutoff of 420 eV is below the recommended 500 eV.", "lost_moment": "An atom or the cell lost its initial magnetic moment.", "barrier_in_doubt": "The path is highest at an end point, so it has no barrier, to the accuracy of force_tolerance.", "neb_end_point": "The last end point is at least 0.410 eV higher than another geometry on the same side of the energy maximum, so the barrier from this end point is underestimated.", "no_starting_moments": "The calculation may have missed a lower-energy magnetic state."}, "run_times": ["a first look at one charge, with several r²SCAN relaxations side by side, in our DFT code (65 atoms): 1,755 s on 16 vCPUs (AMD EPYC).", "a stretch of the search, which is many r²SCAN relaxations and elastic bands, in our DFT code, 4 runs (65 to 129 atoms): 2,367 to 6,497 s each on 16 vCPUs (AMD EPYC).", "r²SCAN single point, in our DFT code, 2 runs (65 atoms): 150 to 151 s each on 16 vCPUs (AMD EPYC).", "r²SCAN single point, at the higher cutoff and on the finer mesh, in our DFT code, 3 runs (129 atoms): 409 to 680 s each on 16 vCPUs (AMD EPYC, Intel Xeon).", "relaxations in r²SCAN and then in HSE06, in our DFT code, 2 runs (65 atoms): 833 to 952 s each on 16 vCPUs (AMD EPYC).", "elastic bands in r²SCAN and then in HSE06, with their ends' relaxations, in our DFT code (65 atoms): 1,813 s on 32 vCPUs (AMD EPYC).", "HSE06 single point, in our DFT code (65 atoms): 764 s on 16 vCPUs (AMD EPYC).", "r²SCAN single points that test a closed shell against spin-polarised states, in our DFT code (129 atoms): 1,015 s on 16 vCPUs (AMD EPYC).", "r²SCAN and HSE06 single points that test a closed shell against spin-polarised states, in our DFT code, 2 runs (65 atoms): 3,971 to 4,436 s each on 16 vCPUs (AMD EPYC)."]}